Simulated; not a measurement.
{"formula": "V5Ge3", "space_group": "P6_3/mcm", "property": "magnetic ground state among collinear orders", "method": {"name": "r²SCAN", "program": "dft", "known_error": "On metals of V to Ni other than oxides and halides in our tests, it told rightly whether a magnet has a net moment or is an antiferromagnet in 82 of 96, made strong magnets' net moments 14% too large on average, and gave moments to 13 of 22 that have no magnetic order."}, "notes": ["The moments are spins alone, and a site's is that within a sphere whose radius is about 0.4 of its atom's shortest bond.", "A label such as V1 counts that element's sites, in the structure's order.", "The polarisation is averaged over about 0.1 eV.", "Moments that are too large can reverse the polarisation's sign, as they do in iron.", "A real form can lie above another if it is made at high pressure or temperature. DFT can also misrank two forms, as r²SCAN puts rutile above anatase, and hcp Co above bcc.", "In our tests r²SCAN made most magnetic metals' net moments too large, a few by over half. A weak moment can be several times too large, and even a large one may not be real."], "caution": "Some of these results are doubtful; see the notes after them.", "structure": {"cell": {"a": 7.296, "c": 4.972}, "sites": [["V", "4d", "1/3", "2/3", 0], ["V", "6g", 0.2503, 0, 0.25], ["Ge", "6g", 0.6103, 0, 0.25]], "relaxed_in": "r²SCAN", "starting_structure": "a calculated one from the Materials Project"}, "values": {"magnetic_order": "ferrimagnetic", "kind_of_order_is_decided_in_this_method": true, "net_moment_μB_per_formula_unit": 1.63, "magnetisation_T": 0.17, "site_moments_μB": {"V1": [0.77, -1.0], "V2": [1.47, -1.3]}, "spin_polarisation_at_fermi_level_percent": 20, "list_of_orders": [{"order": "the ground state's order (spins opposed in all of the V1–V1 pairs at 2.47 Å, half of the V1–V2 pairs at 3.03 Å, 2/3 of the V2–V2 pairs at 3.07 Å and none at 4.38 Å)", "energy_meV_per_magnetic_atom": -10.8}, {"order": "spins opposed in none of the V1–V1 pairs at 2.47 Å, 2/3 of the V1–V2 pairs at 3.03 Å, 2/3 of the V2–V2 pairs at 3.07 Å and none at 4.38 Å (0.2 to 1.4 μB on V)", "energy_meV_per_magnetic_atom": -7.0}, {"order": "spins opposed in all of the V2–V2 pairs at 3.07 Å and 1/3 at 4.38 Å (1.3 μB on only 3/5 of the V)", "energy_meV_per_magnetic_atom": -5.2}, {"order": "spins opposed in none of the V1–V1 pairs at 2.47 Å, all of the V1–V2 pairs at 3.03 Å, none of the V2–V2 pairs at 3.07 Å and none at 4.38 Å (0.5 to 1.0 μB on V)", "energy_meV_per_magnetic_atom": 0}]}, "ground_state": {"method": "r²SCAN", "program": "dft", "energy_above_hull_meV_per_atom": 39}, "notes_on_the_results": {"notes": ["By their coarse meshes of k-points, the list's energies can be several meV off.", "The crystal lies 39 meV per atom above another structure of this formula, one from the Materials Project in space group I4/mcm.", "Spins are opposed in all of the V1–V1 pairs at 2.49 Å and in half of the V1–V2 pairs at 3.05 Å.", "This is the lowest state found from 54 collinear starts. The list's distances and energies, per V, are from rougher runs with fewer k-points, on the structure relaxed from parallel spins. With the two compared states relaxed and with the full k-points, this state lies 16.3 meV per V below the state that parallel spins led to. Some spins of a parallel start turned over by themselves, so there is no relaxed parallel state to compare with. The list leaves out further states, from +2.2 up.", "By our own fit to the orders' energies, the couplings compete. So a non-collinear order, which this search leaves out, is likely to be lower.", "In its magnetic order, a distortion strains the crystal by up to 0.6% and shifts atoms by up to 0.03 Å, which is averaged out in the structure that is given."]}}